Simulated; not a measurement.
{"formula": "ErPd3S4", "space_group": "Pm-3n", "property": "orbital make-up of the electronic states", "method": {"name": "r²SCAN, with Löwdin's projections of the states", "program": "our DFT code", "known_error": "In our tests on 61 crystals, our DFT code and VASP agreed within 0.05 eV on a centre and 1 point on a share nine times in ten, but another choice of orbitals often changes a share by 10 to 60% of itself, and typically moves a centre by 0.1 eV, or by 0.3 for an early metal's d and 0.7 for a metal's p."}, "notes": ["Our DFT code projects the states on free atoms' orbitals, made orthogonal by Löwdin's method, and our own script averages over energy, so counts and shares are approximate.", "A shell's centre is the mean energy of the middle 80% of its filled states, over all its element's atoms, and its marks are the means around their 10% and 90% points. Its count includes its share of the bonds, so a formally empty shell has one too.", "Energies are from the Fermi level, and states are counted down to −12 eV, or −17 for Er 5d and S 3p. A shell may have gaps between its marks, so its centre is a mean and needn't be a level. Weight in a distant band can pull a mark far out, and the centre too.", "Densities of states are of both spins, and are converged to about 5%, except beside narrow peaks and in dips. Those at the Fermi level are averaged over about 0.1 eV, so beside a steep edge they take in its tail.", "The rest of the states lies in shells that aren't named, such as most elements' outer s, or in no orbital, as between the atoms. Most metals' empty p shells aren't projected on, so their neighbours' counts and shares take in part of that weight.", "The d shell of Er is wide enough to take in part of the neighbours' states, so its weight in the filled states and at the Fermi level can be too high.", "The remaining notes are on the crystal's structure and ground state.", "Er is calculated as trivalent, with its 4f electrons held in the core, so their moment and levels are left out. Its PAW file is pslibrary's, regenerated with an added f projector that was set by agreement with VASP."], "values": {"filled_shells": {"Er 5d": {"electrons_per_atom": 1.8, "centre_eV": null, "lower_mark_eV": null, "upper_mark_eV": -2.0}, "Pd 4d": {"electrons_per_atom": 9.0, "centre_eV": -3.41, "lower_mark_eV": -6.2, "upper_mark_eV": -1.8}, "S 3p": {"electrons_per_atom": 4.5, "centre_eV": -4.57, "lower_mark_eV": -6.7, "upper_mark_eV": -1.8}}, "states_at_the_fermi_level_per_eV_per_atom": 0.42, "mean_states_per_eV_per_atom_in_ranges_from_the_fermi_level": {"−1.5 to 0 eV": 0.21, "−0.3 to 0 eV": 0.3, "0 to 0.3 eV": 0.24, "0 to 1.5 eV": 0.34}, "shares_at_the_fermi_level_percent": {"Pd 4d": 45, "S 3p": 36, "Er 5d": 1, "the rest": 18}, "states_at_the_fermi_level_per_eV_per_atom_of_its_element": {"Er 5d": 0.025, "Pd 4d": 0.51, "S 3p": 0.31}}, "structure": {"cell": {"a": 6.651}, "sites": [["Er", "2a", 0, 0, 0], ["Pd", "6c", 0.25, 0, 0.5], ["S", "8e", 0.25, 0.25, 0.25]], "relaxed_in": "r²SCAN", "starting_structure": "a calculated one from the Materials Project"}, "ground_state": {"method": "r²SCAN", "program": "our DFT code", "energy_above_hull_meV_per_atom": 18, "magnetic_order_without_4f_moments": "none"}, "notes_on_the_results": {"notes": ["Part of Er 5d lies far down, among the s bands, which pull its lower mark down to −14.0 eV, and can pull its centre too, which comes out at −5.27 eV, so neither is given as a value.", "Within 1.5 eV of the Fermi level the density of states, per eV and atom and averaged over about 0.1 eV, is highest (0.81) at the lower end of that range. Within 1.5 eV of the Fermi level it is lowest (0.019) at −0.95 eV."]}, "run_times": {"this_property": ["Our DFT code, r²SCAN single point with density of states (16 atoms, 6×6×6 k-mesh, 10×10×10 k-mesh for the density of states): 18 s on 16 vCPUs (AMD EPYC)."]}}